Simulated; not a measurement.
{"formula": "Y2NS", "space_group": "R-3m", "property": "surface energy and work function", "of": {"face": "(0 0 0 1)", "termination": "half a plane of S, with Y at 1.81 Å beneath it as cut"}, "method": {"name": "r²SCAN on a slab", "program": "dft", "known_error": "In our r²SCAN tests, work functions were 0.2 eV too low on average and up to 0.7 (37 faces of 16 crystals), and five elements' mean surface energies within 21% of measurement; compounds' are untested."}, "notes": ["The surface stress is rough: in our test on one face of a metal, it went from 0.8 to 1.9 N/m with the mesh and the thickness.", "The cut leaves half of one plane on each side, and a face that ends in a whole plane can have very different values.", "The cut breaks 26.4 Y–S (2.77 Å) bonds per nm², for the two new faces together.", "The slab is bare and stoichiometric. A learned potential (PET-OMat) chose its cut and starting positions, from which r²SCAN relaxed it. A reconstruction may have been missed, and no other thickness was tried."], "values": {"surface_energy_J_per_m2": 1.62, "work_function_eV": 4.82, "tensile_surface_stress_averaged_over_directions_N_per_m": 0.5, "outer_atoms_move_out_from_slab_middle_A": {"S": -0.12}}, "structure": {"cell": {"a": 3.626, "c": 18.68}, "sites": [["Y", "6c", 0, 0, 0.2636], ["N", "3a", 0, 0, 0], ["S", "3b", 0, 0, 0.5]], "relaxed_in": "r²SCAN", "starting_structure": "a calculated one from the Alexandria database", "slab": {"atoms": 16, "thickness_A": 12.5, "surface_cell": {"a": 3.63, "b": 6.28, "gamma": 90.0}}}, "ground_state": {"method": "r²SCAN", "program": "dft", "energy_above_hull_meV_per_atom": 9, "magnetic_order": "none"}, "run_times": {"this_property": ["The learned potential PET-OMat, first guess at the structure, which DFT may not use (4 atoms): 8 s on 4 vCPUs (AMD EPYC).", "The learned potential PET-OMat, screening and relaxations of candidate slabs, 3 runs (at most 112 atoms): from 24 s (1 face) to 1.9 min (13 faces) on 16 vCPUs (AMD EPYC), summing to 2.9 min.", "r²SCAN relaxation in a fixed cell, 5 runs (cell with vacuum): from 20 s (16 atoms, 60 k-points, 7 steps) to 2.8 min (40 atoms, 30 k-points, 6 steps) on 16 vCPUs (Intel Xeon), summing to 6.1 min.", "r²SCAN single point, 7 runs: from 22 s (16 atoms, 135 k-points, cell with vacuum) to 3.1 min (40 atoms, 72 k-points, cell with vacuum) on 16 vCPUs (Intel Xeon), summing to 8.3 min.", "r²SCAN single point, 2 runs (4 atoms): 65 s (2,835 k-points) and 67 s (3,000 k-points) on 4 vCPUs (Intel Xeon).", "Together these used 4.8 vCPU-hours.", "These runs were for 5 cuts of its faces together."]}}